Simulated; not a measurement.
{"formula": "Pb2YSbO6", "space_group": "C2/c", "property": "Mössbauer parameters", "of": {"nucleus": "121Sb"}, "method": {"name": "r²SCAN", "program": "dft", "known_error": "In our tests its isomer shifts missed 16 measured ones by 0.5 mm/s on average, and its quadrupole couplings missed 83 measured ones of various elements, three of them Sb's, by 10% in the median."}, "notes": ["The parameters are for atoms at rest. Velocities are for the γ ray of 37.13 keV. The coupling is eQVzz, for the ground level's tabulated quadrupole moment Q of −543 mb (Stone, IAEA, INDC(NDS)-0833, 2021).", "The isomer shift is against InSb, from the density at the nucleus by a straight line that is fitted to the measured shifts of 16 sites. In our tests that line put InSb itself at +0.47 mm/s, and not at zero. How well it ranks similar crystals hasn't been tested.", "Spin–orbit coupling is left out, which can move the gradients at and beside Pb and Sb. In our tests it moved some heavy elements' by next to nothing, and Bi's in Bi₂Se₃ by over half.", "The remaining notes are on the crystal's structure and ground state.", "The gap in r²SCAN is typically 20 to 30% too narrow, by our tests.", "With spin–orbit coupling a gap in r²SCAN is usually too narrow, so it needn't be nearer the real one than the gap without."], "values": {"sites": {"Sb": {"isomer_shift_mm_per_s": 8.29, "quadrupole_coupling_mm_per_s": -1.52, "Vzz_1e21_V_per_m2": 3.48, "asymmetry": 0.27, "Vzz_axis": "at 53° to its shortest bond (to O)"}}}, "structure": {"cell": {"a": 10.228, "b": 5.858, "c": 10.189, "beta": 108.61}, "sites": [["Pb", "8f", 0.1325, 0.2134, 0.6274], ["Y", "4e", 0, 0.2531, 0.25], ["Sb", "4c", 0.25, 0.25, 0], ["O", "8f", 0.1006, 0.204, 0.085], ["O", "8f", 0.149, 0.0363, 0.85], ["O", "8f", 0.157, 0.4853, 0.3844]], "relaxed_in": "r²SCAN", "starting_structure": "a measured one from the Crystallography Open Database"}, "ground_state": {"method": "r²SCAN", "program": "dft", "energy_above_hull_meV_per_atom": 12, "magnetic_order": "none"}, "notes_on_the_results": {"notes": ["By Löwdin's projections, Sb's valence shell holds 0.99 s and 1.79 p electrons, of which the p orbital along the axis of Vzz holds 0.59 electrons, and the two across it 0.60 each on average. These counts move charge from anions to cations, so they compare only between sites with like neighbours, and to about 0.03 electron. In our tests an imbalance of under 0.2 electron followed the gradient poorly. In a few test crystals an s electron was worth about −19 mm/s of shift, and a p electron +1."]}, "run_times": {"this_property": ["r²SCAN single point with electric field gradients (20 atoms, 160 k-points): 12 s on 16 vCPUs (AMD EPYC).", "r²SCAN single point (20 atoms, 160 k-points): 13 s on 16 vCPUs (AMD EPYC).", "Together these used 6.7 vCPU-minutes."]}}